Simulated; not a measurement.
{"formula": "LaBi2O6", "space_group": "P-31m", "property": "orbital make-up of the electronic states", "method": {"name": "r²SCAN, with Löwdin's projections of the states", "program": "our DFT code", "known_error": "In our tests on 61 crystals, our DFT code and VASP agreed within 0.05 eV on a centre and 1 point on a share nine times in ten, but another choice of orbitals often changes a share by 10 to 60% of itself, and typically moves a centre by 0.1 eV, or by 0.3 for an early metal's d and 0.7 for a metal's p."}, "notes": ["Our DFT code projects the states on free atoms' orbitals, made orthogonal by Löwdin's method, and our own script averages over energy, so counts and shares are approximate.", "A shell's centre is the mean energy of the middle 80% of its filled states, over all its element's atoms, and its marks are the means around their 10% and 90% points. Its count includes its share of the bonds, so a formally empty shell has one too.", "What a shell has below the lowest energy that is counted, as in the 2s bands of N, O and F, is left out, so its count can be short.", "Energies are from the Fermi level, and states are counted down to −12 eV, or −17 for Bi 6s. A shell may have gaps between its marks, so its centre is a mean and needn't be a level. Weight in a distant band can pull a mark far out, and the centre too.", "Densities of states are of both spins, and are converged to about 5%, except beside narrow peaks and in dips. Those at the Fermi level are averaged over about 0.1 eV, so beside a steep edge they take in its tail.", "The rest of the states lies in shells that aren't named, such as most elements' outer s, or in no orbital, as between the atoms. Most metals' empty p shells aren't projected on, so their neighbours' counts and shares take in part of that weight.", "The d shell of La is wide enough to take in part of the neighbours' states, so its weight in the filled states and at the Fermi level can be too high.", "The f shell of La is empty in the free atom, so its count is mixed in from other states, and its weight in the filled states and at the Fermi level depends much on the projection.", "These states are calculated without spin–orbit coupling, which would split Bi 6p."], "caution": "The crystal's structure or ground state is in some doubt; see the notes after the results.", "structure": {"cell": {"a": 5.719, "c": 5.094}, "sites": [["La", "1a", 0, 0, 0], ["Bi", "2d", "1/3", "2/3", 0.5], ["O", "6k", 0.3588, 0, 0.2733]], "relaxed_in": "r²SCAN", "starting_structure": "a calculated one from the Alexandria database"}, "values": {"filled_shells": {"La 5d": {"electrons_per_atom": 1.0, "centre_eV": -4.13, "lower_mark_eV": -6.3, "upper_mark_eV": -2.4}, "La 4f": {"electrons_per_atom": 0.2, "centre_eV": -3.14, "lower_mark_eV": -5.5, "upper_mark_eV": -1.2}, "Bi 6s": {"electrons_per_atom": 1.2, "centre_eV": -10.14, "lower_mark_eV": -11.3, "upper_mark_eV": -4.1}, "Bi 6p": {"electrons_per_atom": 1.1, "centre_eV": -5.45, "lower_mark_eV": -6.2, "upper_mark_eV": -4.2}, "O 2p": {"electrons_per_atom": 4.9, "centre_eV": -3.66, "lower_mark_eV": -6.3, "upper_mark_eV": -2.4}}, "states_at_the_fermi_level_per_eV_per_atom": 0.41, "mean_states_per_eV_per_atom_in_ranges_from_the_fermi_level": {"−1.5 to 0 eV": 0.074, "−0.3 to 0 eV": 0.3, "0 to 0.3 eV": 0.33, "0 to 1.5 eV": 0.22}, "shares_at_the_fermi_level_percent": {"O 2p": 57, "Bi 6s": 28, "La 5d": 6, "La 4f": 2, "the rest": 7}, "states_at_the_fermi_level_per_eV_per_atom_of_its_element": {"La 5d": 0.23, "La 4f": 0.071, "Bi 6s": 0.52, "Bi 6p": 0.005, "O 2p": 0.35}}, "ground_state": {"method": "r²SCAN", "program": "our DFT code", "energy_above_hull_meV_per_atom": 111, "magnetic_order": "none"}, "notes_on_the_results": {"notes": ["Within 1.5 eV of the Fermi level the density of states, per eV and atom and averaged over about 0.1 eV, is highest (0.43) at −0.05 eV. It stays above half of that from −0.18 to +0.33 eV. Unaveraged, it is under 0.002, as in a gap or a very light band, from about −2.18 to −0.83 eV.", "The remaining notes are on the crystal's structure and ground state.", "By the formula's charges, its Bi has a partly filled s shell, so in the real crystal those ions may split into two valences and open a gap. In our tests BaBiO₃, SrBiO₃ and BiO₂ were metals with one Bi site, but had gaps in lower forms with two."]}, "run_times": {"this_property": ["Our DFT code, r²SCAN single point with density of states (9 atoms, 7×7×7 k-mesh, 13×13×13 k-mesh for the density of states): 11 s on 16 vCPUs (AMD EPYC)."]}}